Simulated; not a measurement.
{"conductor": "TiSi2 (C54)", "space_group": "Fddd (70)", "shape": "a free-standing (001) film", "atoms_in_the_bare_cut's_repeat": "Ti5Si10", "cover_on_the_upper_face": "O", "nominal_thickness_nm_at_r²SCAN's_lattice": 1.07, "series": ["The (001) films of TiSi2 (C54), with O on the upper face", "Covers on the 1.07 nm (001) film of TiSi2 (C54)"], "about": "The ballistic conductance counts the channels that are open along the current, with the atoms at rest. It's the most that this perfect periodic structure could pass, with ideal contacts, and isn't a resistivity: a real line conducts far less once it's longer than a mean free path, and roughness can scatter its surface's states most.", "method": "Plane-wave PAW DFT in VASP, in r²SCAN, PBEsol and RPBE, at 450 eV, with the datasets O, Si and Ti_pv, about 13 Å of vacuum and no dipole correction. The structure is r²SCAN's, and in PBEsol and RPBE it's scaled evenly to that method's own bulk volume, without being relaxed again. The self-consistent run, which gives the work function, has a Gaussian smearing of 0.06 eV, and k-points that span 60 Å or more. In its fixed potential we took the bands and their slopes at 240 k-points in r²SCAN. Our own script then continued each level linearly across its cell of that mesh, found the chemical potential at 300 K, and averaged the number of open channels over the electrons' energies. The bulk's values are calculated likewise, along the same direction. The nominal thickness is that of a layer that holds the conductor's atoms at the bulk's mean volume for an atom. The adsorption energy is over the bare film and half of a molecule of O2, at 0 K and with no zero-point energy, so a negative one binds. 1 fΩ m² is 10⁻¹⁵ Ω m², and one quantum is 77.5 µS.", "structure_found_by": "It's a flat cut through the crystal. It keeps r²SCAN's bulk lattice along its plane, in the shortest repeat. PBEsol relaxed all its atoms, both as cut and from a shaken start with no symmetry. The shaken one ended no lower, to within 6 meV, so r²SCAN then relaxed the other. Longer repeats and other packings weren't searched, so it needn't be the lowest form, and a real film might reconstruct or break up. One O atom in each repeat was then set on the upper face at 6 places in turn, and the whole film was shaken and relaxed in PBEsol. Those ended up to 0.87 eV apart, and r²SCAN relaxed the lowest, in any symmetry that it nearly had and that cost it no energy. It did the same for the next that was over 0.02 eV higher, and this is the lower of the two. Other coverages, other orders and starts beneath the face weren't tried. The cover has one atom in each repeat of the bare film, or 5.1 per nm². It's perfectly ordered, so it changes the bands but scatters nothing. Its atoms lie 4.8 Å apart, in rows that are 4.1 Å apart and run at 0° to [1-10] and 60° to [100]. r²SCAN's relaxation has 0.1 eV of smearing, and k-points that span 40 Å or more. With those it also tried a start with parallel moments and one with mixed signs. No moment of 0.1 μB stayed that lowers the cell by 3 meV, so the final runs start with no spin. The bare film, with which it's compared, is magnetic.", "tests": "Our sums gave free electrons' exact conductance within 1% in one, two and three dimensions, but they can miscount at a node or a small gap, usually upwards, unless the mesh there is very fine. Several metals' bulk conductances are within about 1% of those that a second code, our DFT code, gave by another method, and CoSi's and CuAl2's within 3%. A finer mesh moved most tested bulks' by at most about 1%. In seven films, of Cu, Ru, Mo, NiAl, MoP, CoSi and NbAs, a cutoff of 600 eV, 5 Å more vacuum, denser k-points or a finer mesh for the bands moved r²SCAN's conductance by at most 1.1%, its excess energy by 0.4% and its work function by 0.03 eV (0.7%). ", "lab_check": "The conductance hasn't been checked against measurements. The work functions missed our check, on 24 clean faces of ten elements, in films of 1.5 nm or more, against Derry, Kern and Worth's recommended values (as arXiv:1902.07811 quotes them). On average r²SCAN's were 0.28 eV (5.9%) off, PBEsol's 0.20 eV (4.2%) and RPBE's 0.41 eV (8.7%), mostly too low, where our mark was 5%. Their changes between faces were 38 to 43% off, against a mark of 35%, though about 89% had the right sign.", "doubts": ["Some of these results are doubtful; see the notes after them."], "results": {"r²SCAN": {"ballistic_conductance_along": {"[1-10]": {"in_quanta_of_2e2_over_h_per_nm_of_width": 5.32, "per_area_of_the_cross_section_per_fOhm_m2": 0.387, "the_bulk's_per_fOhm_m2": 0.622, "over_the_bulk's": 0.622, "over_the_bare_film's": 1.11, "quanta_with_the_chemical_potential_shifted_by_eV": {"-0.2": 5.45, "-0.1": 5.54, "+0.1": 5.61, "+0.2": 6.15}, "conductivity_over_the_bulk's_if_all_states_had_one_lifetime": 0.337}, "[100]": {"in_quanta_of_2e2_over_h_per_nm_of_width": 6.1, "per_area_of_the_cross_section_per_fOhm_m2": 0.444, "the_bulk's_per_fOhm_m2": 0.669, "over_the_bulk's": 0.663, "over_the_bare_film's": 1.03, "quanta_with_the_chemical_potential_shifted_by_eV": {"-0.2": 5.94, "-0.1": 6.26, "+0.1": 6.6, "+0.2": 7.41}, "conductivity_over_the_bulk's_if_all_states_had_one_lifetime": 0.381}}, "density_of_states_at_the_chemical_potential_per_eV_and_atom_of_the_conductor": 0.425, "the_bulk's_density_of_states": 0.356, "mean_of_the_two_faces'_work_functions_eV": 3.79, "adsorption_energy_eV_per_atom": -3.67}, "PBEsol": {"lengths_scaled_by": 0.9958, "ballistic_conductance_along": {"[1-10]": {"in_quanta_of_2e2_over_h_per_nm_of_width": 5.37, "per_area_of_the_cross_section_per_fOhm_m2": 0.392, "the_bulk's_per_fOhm_m2": 0.624, "over_the_bulk's": 0.628, "over_the_bare_film's": 1.11, "quanta_with_the_chemical_potential_shifted_by_eV": {"-0.2": 5.29, "-0.1": 5.62, "+0.1": 5.28, "+0.2": 5.97}, "conductivity_over_the_bulk's_if_all_states_had_one_lifetime": 0.321}, "[100]": {"in_quanta_of_2e2_over_h_per_nm_of_width": 6.23, "per_area_of_the_cross_section_per_fOhm_m2": 0.455, "the_bulk's_per_fOhm_m2": 0.672, "over_the_bulk's": 0.676, "over_the_bare_film's": 0.951, "quanta_with_the_chemical_potential_shifted_by_eV": {"-0.2": 5.76, "-0.1": 6.22, "+0.1": 6.53, "+0.2": 7.17}, "conductivity_over_the_bulk's_if_all_states_had_one_lifetime": 0.382}}, "density_of_states_at_the_chemical_potential_per_eV_and_atom_of_the_conductor": 0.474, "the_bulk's_density_of_states": 0.38, "mean_of_the_two_faces'_work_functions_eV": 3.86, "adsorption_energy_eV_per_atom": -3.6}, "RPBE": {"lengths_scaled_by": 1.0101, "ballistic_conductance_along": {"[1-10]": {"in_quanta_of_2e2_over_h_per_nm_of_width": 5.4, "per_area_of_the_cross_section_per_fOhm_m2": 0.389, "the_bulk's_per_fOhm_m2": 0.613, "over_the_bulk's": 0.634, "over_the_bare_film's": 1.13, "quanta_with_the_chemical_potential_shifted_by_eV": {"-0.2": 5.41, "-0.1": 5.55, "+0.1": 5.75, "+0.2": 6.27}, "conductivity_over_the_bulk's_if_all_states_had_one_lifetime": 0.332}, "[100]": {"in_quanta_of_2e2_over_h_per_nm_of_width": 6.27, "per_area_of_the_cross_section_per_fOhm_m2": 0.452, "the_bulk's_per_fOhm_m2": 0.661, "over_the_bulk's": 0.683, "over_the_bare_film's": 0.974, "quanta_with_the_chemical_potential_shifted_by_eV": {"-0.2": 5.95, "-0.1": 6.27, "+0.1": 7.13, "+0.2": 7.88}, "conductivity_over_the_bulk's_if_all_states_had_one_lifetime": 0.39}}, "density_of_states_at_the_chemical_potential_per_eV_and_atom_of_the_conductor": 0.503, "the_bulk's_density_of_states": 0.397, "mean_of_the_two_faces'_work_functions_eV": 3.71, "adsorption_energy_eV_per_atom": -3.13}}, "agreement_on_the_conductance_per_area": {"[1-10]": {"range_across_methods_as_percent_of_their_mean": 1, "it_is": "below the bulk's in every method"}, "[100]": {"range_across_methods_as_percent_of_their_mean": 2, "it_is": "below the bulk's in every method"}}, "inside_the_film": {"about": "In r²SCAN. The shares of the conductance along [1-10] weigh each state by its projections on the atoms' spheres, which favour d orbitals.", "layers": 5, "spacings_of_the_top_layers_in_the_bulk_and_here_A": [[2.131, 2.133], [2.131, 2.136], [2.131, 2.141]], "the_cover": {"atoms_per_nm2": 5.1, "height_over_the_conductor's_highest_atom_A": 0.8, "bonds_within_1.25_times_its_shortest_A": {"Si": [1.77, 1.77]}, "percent_of_the_conductance": 1.6}, "percent_of_the_conductance_by_layer_from_the_top": [["TiSi2", 27.8], ["TiSi2", 18.6], ["TiSi2", 15.0], ["TiSi2", 14.6], ["TiSi2", 22.3]]}, "structure_in_r²SCAN": {"repeat_A": [[4.7607, 0.0, 0.0], [-2.3597, 4.1347, 0.0]], "currents'_directions": {"[1-10]": [1.0, 0.0, 0.0], "[100]": [0.502, 0.865, 0.0]}, "atoms_A": [["Si", 5.874, -4.695, 7.505], ["Si", 3.55, -3.567, 7.505], ["Ti", 3.512, -6.198, 7.499], ["Si", 5.938, -3.457, 9.643], ["Si", 3.486, -4.805, 9.643], ["Ti", 5.892, -6.198, 9.581], ["Si", 2.304, -2.71, 11.759], ["Si", 7.12, -5.552, 11.759], ["Ti", 4.712, -4.131, 11.773], ["Si", 4.743, -5.507, 13.913], ["Si", 4.681, -2.755, 13.913], ["Ti", 2.332, -4.131, 13.874], ["Si", 5.828, -4.626, 16.042], ["Si", 3.596, -3.636, 16.042], ["Ti", 3.512, -6.198, 16.014], ["O", 1.172, 2.071, 16.846]]}, "notes_on_the_results": {"doubts": ["Of the bare film. It has moments in r²SCAN, unlike the bulk in these runs. r²SCAN tends to overestimate a metal's moments, so they may be too large or spurious.", "Of the bare film. The methods differ by over half on the largest moment, which is part of their spread."]}, "run_times": ["r²SCAN relaxation of a bulk crystal, in VASP, 2 runs (6 atoms): 101 to 345 s each on 16 vCPUs (AMD EPYC).", "r²SCAN bands of a bulk crystal, in VASP (6 atoms): 865 s on 32 vCPUs (AMD EPYC).", "PBEsol relaxation of a bulk crystal, in VASP, 2 runs (6 atoms): 52 to 232 s each on 16 vCPUs (AMD EPYC).", "PBEsol bands of a bulk crystal, in VASP (6 atoms): 338 s on 32 vCPUs (Intel Xeon).", "RPBE relaxation of a bulk crystal, in VASP, 2 runs (6 atoms): 48 to 154 s each on 16 vCPUs (AMD EPYC).", "RPBE bands of a bulk crystal, in VASP (6 atoms): 447 s on 32 vCPUs (AMD EPYC).", "PBEsol relaxation of a film, in VASP, 10 runs (15 to 16 atoms): 162 to 1,738 s each on 16 vCPUs (AMD EPYC, Intel Xeon).", "r²SCAN relaxation of a film, in VASP, 4 runs (15 to 16 atoms): 925 to 2,963 s each on 16 vCPUs (AMD EPYC, Intel Xeon).", "r²SCAN single point of a film, in VASP, 8 runs (15 to 16 atoms): 819 to 3,606 s each on 16 vCPUs (AMD EPYC, Intel Xeon).", "r²SCAN bands of a film, in VASP, 2 runs (15 to 16 atoms): 3,338 to 5,827 s each on 16 vCPUs (Intel Xeon).", "r²SCAN single point of a bulk crystal, in VASP (6 atoms): 268 s on 16 vCPUs (Intel Xeon).", "PBEsol bands of a film, in VASP, 2 runs (15 to 16 atoms): 1,401 to 1,704 s each on 16 vCPUs (AMD EPYC).", "PBEsol single point of a film, in VASP, 2 runs (15 atoms): 528 to 700 s each on 16 vCPUs (AMD EPYC).", "PBEsol single point of a bulk crystal, in VASP (6 atoms): 182 s on 16 vCPUs (AMD EPYC).", "RPBE bands of a film, in VASP, 2 runs (15 to 16 atoms): 1,480 to 1,722 s each on 16 vCPUs (AMD EPYC).", "RPBE single point of a film, in VASP, 2 runs (15 atoms): 626 to 924 s each on 16 vCPUs (AMD EPYC).", "RPBE single point of a bulk crystal, in VASP (6 atoms): 209 s on 16 vCPUs (AMD EPYC).", "PBEsol relaxation of a film, in VASP, which ended unfinished (16 atoms): 2,589 s on 16 vCPUs (Intel Xeon).", "r²SCAN relaxation of a molecule, in VASP, 2 runs (2 atoms): 24 to 63 s each on 16 vCPUs (AMD EPYC).", "r²SCAN single point of a molecule, in VASP (2 atoms): 34 s on 16 vCPUs (AMD EPYC).", "PBEsol relaxation of a molecule, in VASP, 2 runs (2 atoms): 14 to 30 s each on 16 vCPUs (AMD EPYC).", "PBEsol single point of a molecule, in VASP (2 atoms): 14 s on 16 vCPUs (AMD EPYC).", "RPBE relaxation of a molecule, in VASP, 2 runs (2 atoms): 17 to 28 s each on 16 vCPUs (AMD EPYC).", "RPBE single point of a molecule, in VASP (2 atoms): 13 s on 16 vCPUs (AMD EPYC)."]}